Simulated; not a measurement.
{"formula": "Ru2NbGa", "space_group": "Fm-3m", "property": "relaxed structure and formation energy", "method": {"name": "r²SCAN", "program": "dft", "known_error": "On alloys and other crystals with few anions or none in our tests, it missed measured formation enthalpies by 0.05 eV per atom and volumes by 1.5% on average. Its competing phases and elements may have used one too. Put on one zero, their energies agreed within 0.13 meV per atom in nine of ten, but about one magnetic run in fifty ended in another state."}, "notes": ["A learned potential took the relaxation's first steps, and DFT finished it. No distortion of lower symmetry was looked for, except any that an order of spins or orbitals brings, so the crystal may be unstable against one.", "The hull is built from a list of measured and predicted phases of these elements, in the same method. Most of those were relaxed by a learned potential and then loosely by DFT, which in a few left the potential's cell as it was.", "In our tests the cohesive energies of 22 transition metals missed by 0.4 eV per atom on average, and a compound carries its elements' errors in proportion.", "The states at the Fermi level are averaged over about 0.1 eV.", "The formation energy is relative to hcp Ru, bcc Nb and α-Ga.", "Our list of phases has no other structure of this formula, so none was compared.", "The relaxed crystal is itself among the listed phases, one from the Materials Project."], "values": {"formation_energy_eV_per_atom": -0.587, "energy_above_hull_meV_per_atom": 0, "cohesive_energy_eV_per_atom": 6.05, "band_gap_eV": 0.0, "states_at_fermi_level_per_eV_per_atom": 0.04, "unenhanced_sommerfeld_coefficient_mJ_per_K2_per_mol_of_atoms": 0.1, "density_g_per_cm3": 10.38, "volume_Å3_per_atom": 14.59, "magnetic_order": "none", "dimensions_of_bonding": 3, "is_polar": false, "nearest_neighbours_Å": {"Ru–Ga": 2.67, "Ru–Nb": 2.67}, "neighbours": {"Ru": "4 Nb at 2.67 Å, 4 Ga at 2.67 Å and 6 Ru at 3.08 Å", "Nb": "8 Ru at 2.67 Å and 6 Ga at 3.08 Å", "Ga": "8 Ru at 2.67 Å and 6 Nb at 3.08 Å"}, "lowest_mixture_of_other_formulas": [{"formula": "NbRu6Ga5", "space_group": "Cmmm", "share_of_atoms": 0.6, "formation_energy_eV_per_atom": -0.436, "structure_is_from": "Alexandria"}, {"formula": "NbRu", "space_group": "Immm", "share_of_atoms": 0.4, "formation_energy_eV_per_atom": -0.309, "structure_is_by_analogy": true}], "energy_above_that_mixture_meV_per_atom": -202}, "structure": {"cell": {"a": 6.157}, "sites": [["Ru", "8c", 0.25, 0.25, 0.25], ["Nb", "4a", 0, 0, 0], ["Ga", "4b", 0.5, 0.5, 0.5]], "relaxed_in": "r²SCAN", "before_relaxation": {"source": "a calculated one from the Open Quantum Materials Database", "space_group": "Fm-3m", "cell": {"a": 6.208}, "sites": [["Ru", "8c", 0.25, 0.25, 0.25], ["Nb", "4a", 0, 0, 0], ["Ga", "4b", 0.5, 0.5, 0.5]]}}, "notes_on_the_results": {"notes": ["No lower state came from starting with parallel spins.", "It has no gap, as the valence and conduction bands overlap, by at least 0.37 eV."]}, "run_times": {"relaxation_and_ground_state": ["The learned potential PET-MAD, first guess at the structure, which DFT may not use (4 atoms): 11 s on 4 vCPUs (AMD EPYC).", "r²SCAN single point, 4 runs (4 atoms): from 7 s (8×8×8 k-mesh, spin-polarised, light settings) to 9 s (6×6×6 k-mesh, spin-polarised) on 4 vCPUs (AMD EPYC), summing to 32 s.", "r²SCAN relaxation, 2 runs (4 atoms, 4 steps): 11 s (9×9×9 k-mesh) and 19 s (15×15×15 k-mesh) on 4 vCPUs (AMD EPYC).", "r²SCAN single point with band energies, 3 runs (4 atoms, 9×9×9 k-mesh): from 5 s (bands at 11 k-points) to 12 s (bands at 376 k-points) on 4 vCPUs (AMD EPYC), summing to 25 s.", "Together these used 6.5 vCPU-minutes."]}}